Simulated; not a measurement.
{"formula": "CoSb2O6", "space_group": "P4_2/mnm", "property": "phonon spectrum", "method": {"name": "harmonic phonons by finite displacements in r²SCAN+U", "program": "The DFT code for the forces and phonopy 4.13 for the interpolation, with our own scripts for the force constants and sums", "known_error": "In our tests of r²SCAN on magnetic insulators, mostly with a U, the highest optical frequency at Γ, without any longitudinal shift, was typically 1% from the measured one and at worst 35% (17 crystals), and the entropy, which lacks the spins' part, up to 22% too low (4)."}, "notes": ["The force constants are from frozen waves at 8 distinct wavevectors, on a superlattice that is at least 9 Å across. One 10.5 Å across wasn't run, since it might have passed our limits on one calculation's memory, time or number of runs.", "Its magnetic state has less symmetry than its space group, as has any distortion that comes with it, which can split modes, and where it makes two kinds of one named point, the softer is listed.", "The LO–TO splitting is from Born charges and ε∞ found by perturbation theory with PBEsol+U, on the crystal as relaxed in PBEsol+U, with a U of 3.32 eV on Co, so the longitudinal modes and the highest frequency are less sure than the rest.", "On a superlattice under 10 Å across the displacements may be off by 5% or more, since it has few of the long waves on which they rest.", "The sums over the modes are given whether or not the crystal survives to each temperature, and leave out anharmonicity, thermal expansion and the spins' part.", "An instability between the calculated wavevectors could be missed, as could a weak one to a uniform strain.", "The Debye temperature is that of a Debye spectrum with the same mean frequency, and can lie far from the usual one, which rests on the sound waves.", "The dispersion's lines are in the reciprocal axes of the conventional cell, and run from Γ up to the wave that doubles the primitive cell. A point with * is interpolated, which is least sure for the lowest branches, and can make a real mode imaginary. At ζ = 0 the longitudinal modes have their shift for that direction. On a superlattice under 10 Å across, a low mode with * can be off by half or more, as one was in our test of HfVGe. The moments make some equivalent directions unlike. Each line is only one of those, and its indices don't say which.", "The values leave out spin–orbit coupling.", "The remaining notes are on the crystal's structure and ground state.", "In our tests on oxides, the gap in r²SCAN with a U missed measured ones by 0.5 eV on average, and was about as often too wide as too narrow.", "r²SCAN+U can choose the wrong magnetic order, or give one to a crystal that really has none."], "structure": {"cell": {"a": 4.671, "c": 9.327}, "sites": [["Co", "2a", 0, 0, 0], ["Sb", "4e", 0, 0, 0.3322], ["O", "4f", 0.3105, 0.3105, 0], ["O", "8j", 0.3011, 0.3011, 0.3266]], "relaxed_in": "r²SCAN+U (U = 2.3 eV on Co)", "starting_structure": "a measured one from the Crystallography Open Database"}, "values": {"has_imaginary_modes": false, "highest_frequency_cm-1": 793, "optical_frequencies_at_gamma_cm-1": [108, 108, 116, 145, 145, 179, 187, 213, 213, 230, 230, 248, 250, 261, 261, 270, 275, 275, 279, 279, 290, 310, 312, 312, 313, 381, 396, 450, 450, 467, 491, 491, 508, 516, 547, 547, 561, 561, 592, 603, 642, 642, 648, 653, 654, 654, 674, 700, 710, 776, 793], "frequencies_at_zone_boundary_cm-1": {"Z": [65, 65, 67, 67, 138, 138, 146, 146, 162, 162, 196, 196, 231, 231, 244, 244, 258, 258, 277, 277, 281, 281, 284, 284, 307, 307, 321, 321, 390, 390, 462, 462, 480, 480, 513, 513, 549, 549, 561, 561, 583, 583, 640, 640, 652, 652, 655, 655, 676, 676, 706, 706, 790, 790], "M": [96, 96, 127, 127, 134, 134, 138, 138, 183, 183, 214, 214, 232, 232, 245, 245, 272, 272, 277, 277, 284, 284, 288, 288, 289, 289, 336, 336, 380, 380, 457, 457, 484, 484, 501, 501, 503, 503, 555, 555, 569, 569, 575, 575, 641, 641, 654, 654, 709, 709, 756, 756, 771, 771], "A": [107, 107, 108, 108, 132, 132, 177, 177, 193, 193, 220, 220, 224, 224, 224, 224, 245, 245, 272, 272, 277, 277, 278, 278, 326, 326, 346, 346, 368, 368, 472, 472, 486, 486, 493, 493, 499, 499, 557, 557, 569, 569, 574, 574, 639, 639, 656, 656, 708, 708, 760, 760, 767, 767], "X": [120, 120, 148, 148, 159, 159, 170, 170, 173, 173, 178, 178, 206, 206, 240, 240, 241, 241, 266, 266, 291, 291, 302, 302, 312, 312, 340, 340, 375, 375, 441, 441, 484, 484, 498, 498, 502, 502, 536, 536, 570, 570, 613, 613, 649, 649, 662, 662, 708, 708, 755, 755, 780, 780], "R": [126, 126, 151, 151, 159, 159, 161, 161, 178, 178, 190, 190, 218, 218, 235, 235, 246, 246, 256, 256, 267, 267, 285, 285, 332, 332, 352, 352, 364, 364, 456, 456, 474, 474, 496, 496, 508, 508, 545, 545, 561, 561, 612, 612, 650, 650, 662, 662, 707, 707, 764, 764, 772, 772]}, "dispersion_cm-1": {"(ζ, 0, 0)": {"ζ = 0": [0, 0, 0, 108, 108, 116, 145, 145, 179, 187, 213, 216, 230, 230, 248, 250, 261, 270, 273, 275, 279, 279, 290, 290, 310, 312, 313, 363, 381, 396, 450, 450, 467, 491, 494, 508, 516, 547, 547, 561, 577, 592, 603, 642, 642, 648, 653, 654, 674, 700, 710, 752, 776, 793], "ζ = 1/4*": [66, 91, 110, 124, 129, 141, 142, 158, 165, 187, 196, 199, 212, 240, 244, 254, 257, 258, 259, 278, 282, 286, 299, 299, 303, 307, 318, 365, 369, 391, 443, 446, 484, 487, 489, 505, 505, 527, 542, 552, 568, 593, 594, 609, 644, 657, 662, 668, 699, 711, 713, 764, 772, 789], "ζ = 1/2": [120, 120, 148, 148, 159, 159, 170, 170, 173, 173, 178, 178, 206, 206, 240, 240, 241, 241, 266, 266, 291, 291, 302, 302, 312, 312, 340, 340, 375, 375, 441, 441, 484, 484, 498, 498, 502, 502, 536, 536, 570, 570, 613, 613, 649, 649, 662, 662, 708, 708, 755, 755, 780, 780]}, "(ζ, ζ, 0)": {"ζ = 0": [0, 0, 0, 108, 108, 116, 145, 145, 179, 187, 213, 216, 230, 230, 248, 250, 261, 270, 273, 275, 279, 279, 290, 290, 310, 312, 313, 363, 381, 396, 450, 450, 467, 491, 494, 508, 516, 547, 547, 561, 577, 592, 603, 642, 642, 648, 653, 654, 674, 700, 710, 752, 776, 793], "ζ = 1/4*": [65, 90, 121, 137, 150, 153, 162, 165, 179, 183, 184, 184, 211, 216, 244, 250, 263, 270, 271, 278, 279, 287, 288, 295, 304, 316, 317, 362, 362, 391, 436, 455, 477, 485, 497, 498, 503, 537, 538, 551, 563, 570, 596, 616, 640, 648, 653, 663, 702, 713, 734, 766, 769, 785], "ζ = 1/2": [96, 96, 127, 127, 134, 134, 138, 138, 183, 183, 214, 214, 232, 232, 245, 245, 272, 272, 277, 277, 284, 284, 288, 288, 289, 289, 336, 336, 380, 380, 457, 457, 484, 484, 501, 501, 503, 503, 555, 555, 569, 569, 575, 575, 641, 641, 654, 654, 709, 709, 756, 756, 771, 771]}, "(0, 0, ζ)": {"ζ = 0": [0, 0, 0, 108, 108, 116, 145, 145, 179, 187, 213, 213, 230, 230, 248, 250, 261, 261, 270, 275, 275, 279, 279, 290, 310, 312, 312, 313, 381, 396, 450, 450, 491, 491, 508, 516, 547, 547, 561, 561, 572, 592, 642, 642, 648, 653, 654, 654, 662, 674, 700, 710, 784, 793], "ζ = 1/4*": [34, 34, 72, 94, 94, 124, 154, 154, 172, 182, 204, 204, 217, 238, 238, 260, 260, 261, 266, 276, 276, 280, 280, 299, 302, 310, 310, 323, 384, 395, 455, 455, 487, 487, 510, 515, 548, 548, 561, 561, 576, 588, 641, 641, 649, 654, 654, 654, 668, 676, 702, 709, 786, 792], "ζ = 1/2": [65, 65, 67, 67, 138, 138, 146, 146, 162, 162, 196, 196, 231, 231, 244, 244, 258, 258, 277, 277, 281, 281, 284, 284, 307, 307, 321, 321, 390, 390, 462, 462, 480, 480, 513, 513, 549, 549, 561, 561, 583, 583, 640, 640, 652, 652, 655, 655, 676, 676, 706, 706, 790, 790]}}, "density_of_states": {"bin_width_cm-1": 40, "percent_of_modes": [0, 1, 4, 8, 9, 5, 12, 8, 5, 4, 0, 5, 9, 5, 5, 2, 7, 4, 2, 5]}, "mean_frequency_cm-1": 396, "mean_frequency_by_element_cm-1": {"Co": 224, "Sb": 241, "O": 476}, "debye_temperature_of_the_mean_frequency_K": 760, "widest_gap_cm-1": 40, "branch_groups": [{"branches": 30, "range_cm-1": [0, 396], "kinetic_energy_percent": {"O": 44, "Sb": 36, "Co": 19}}, {"branches": 24, "range_cm-1": [436, 793], "kinetic_energy_percent": {"O": 94}}], "zero_point_energy_meV_per_atom": 73.6, "vibrational_free_energy_meV_per_atom": {"50 K": 74, "100 K": 73, "200 K": 66, "298 K": 52, "600 K": -25, "1000 K": -182}, "vibrational_entropy_J_per_K_mol_atoms": {"50 K": 0.6, "100 K": 3.3, "200 K": 10.3, "298 K": 16.7, "600 K": 31.3, "1000 K": 43.3}, "isochoric_heat_capacity_J_per_K_mol_atoms": {"50 K": 1.8, "100 K": 6.5, "200 K": 13.9, "298 K": 18.2, "600 K": 22.8, "1000 K": 24.1}, "isochoric_specific_heat_at_298_K_J_per_g_K": 0.411, "mean_on_site_force_constant_N_per_m": {"Co": 200, "Sb": 555, "O": 247}, "rms_displacement_along_one_axis_at_298_K_Å": {"Co": 0.064, "Sb": 0.051, "O": 0.073}, "rms_displacement_along_one_axis_at_0_K_Å": {"Co": 0.038, "Sb": 0.028, "O": 0.053}, "rms_displacement_by_axis_at_298_K_Å": {"Co": {"c": 0.054, "perpendicular to c": 0.068}, "Sb": {"c": 0.046, "perpendicular to c": 0.053}, "O": {"c": 0.063, "perpendicular to c": 0.078}}}, "ground_state": {"method": "r²SCAN+U", "program": "dft", "energy_above_hull_meV_per_atom": 0, "magnetic_order": "antiferromagnetic"}, "notes_on_the_results": {"notes": ["The optical frequencies at Γ are without the shift of the longitudinal modes, which takes none above the highest.", "The zone's boundary is listed only where a wave doubles the cell. The softest mode there has 65% of its kinetic energy on Sb, 21% on O and 14% on Co, and moves the atoms mostly perpendicular to c.", "The forces are those of its calculated antiferromagnetic order at 0 K."]}, "run_times": {"this_property": ["r²SCAN+U single point, 132 runs (spin-polarised): from 61 s (36 atoms, 64 k-points) to 5.9 min (72 atoms, 32 k-points) on 16 vCPUs, summing to 5.4 h.", "PBEsol+U single point, 2 runs (36 atoms, 24 k-points, spin-polarised): 34 to 46 s each on 4 vCPUs (AMD EPYC).", "PBEsol+U single point, 2 runs (36 atoms, spin-polarised): 28 s (90 k-points) and 31 s (96 k-points) on 16 vCPUs (AMD EPYC).", "PBEsol+U search for the lowest filling of the orbitals (36 atoms, 12 k-points, spin-polarised, light settings): 79 s on 4 vCPUs (AMD EPYC).", "PBEsol+U relaxation (36 atoms, 54 k-points, spin-polarised, 6 steps): 32 s on 16 vCPUs (AMD EPYC).", "PBEsol+U single point with band energies, 2 runs (36 atoms, 90 k-points, spin-polarised): 28 s (bands at 4 k-points) and 58 s (bands at 61 k-points) on 16 vCPUs (AMD EPYC).", "PBEsol+U DFPT permittivity and Born charges with their ground state (36 atoms, 90 k-points, 360-point k-mesh for the field's response in a reduced basis, spin-polarised): 17 min on 32 vCPUs (AMD EPYC).", "phonopy, phonon spectrum and thermal properties from given force constants (18 atoms): 3 s on 4 vCPUs (AMD EPYC).", "phonopy, phonon density of states from given force constants (18 atoms): 2 s on 4 vCPUs (AMD EPYC).", "phonopy, phonon dispersion from given force constants (18 atoms): 2 s on 4 vCPUs (AMD EPYC).", "Together these used 96 vCPU-hours."]}}